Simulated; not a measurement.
{"series": "A free film of non-polar orthorhombic (Pbcn) HfO2 with (001) faces, 6 layers of cations thick, at its crystal's own lattice, with both faces ended alike", "what_changes": "the ending", "about": "These values are gathered from the members' own records, and the series may have further members that aren't given here. A pair of members is compared in the methods that have both. The methods disagree on it if two put it in opposite orders, each by more than any stated margin, and it's otherwise too close to tell if one is within that margin. Signs are counted likewise. A percentage is null where the mean size is within the margin. Agreement between methods doesn't show that they're right.", "quantities": [{"quantity": "the film's gap, in eV", "methods_and_checks": [{"for": ["bare"], "about": "Single points, in VASP unless another code is named, on r²SCAN+rVV10 structures that the learned potential PET-MAD searched, at 0 K with static nuclei. One-shot HSE06 is HSE06's energy and levels on r²SCAN+rVV10's orbitals, without self-consistency. The crystals' ionisation energies in HSE06, one-shot or self-consistent, against 9 from photoemission on oxides and GaN: 7% off on average (our mark is 10%), and 3 are too large in size; the changes between them are 71% off (mark 50%), and 24 of 27 go the right way. This missed our marks. A search with twice the effort, from another seed, found a lower form, by over 0.02 J/m², in 0 of 40 bare films that keep their phase. The largest gain was 0.00 J/m², or 0% of their mean surface energy. The records give the forms so found, but a film with no such start may have missed as much. One-shot gaps are wider than self-consistent ones by 10% in TiO2, 32% in CeO2, and within 5% of them in our other compounds that had both."}, {"for": ["1 × (H2O taken up) on each face", "2 × (H2O taken up) on each face"], "about": "Single points, in VASP unless another code is named, on r²SCAN+rVV10 structures that the learned potential PET-MAD searched, at 0 K with static nuclei. One-shot HSE06 is HSE06's energy and levels on r²SCAN+rVV10's orbitals, without self-consistency. The crystals' ionisation energies in HSE06, one-shot or self-consistent, against 9 from photoemission on oxides and GaN: 7% off on average (our mark is 10%), and 3 are too large in size; the changes between them are 71% off (mark 50%), and 24 of 27 go the right way. This missed our marks. A search with twice the effort, from another seed, found a lower form, by over 0.02 J/m², in 3 of 34 films with an ending or moved ions that keep their phase. The largest gain was 0.09 J/m², or 8% of their mean surface energy. The records give the forms so found, but a film with no such start may have missed as much. With hydrogen on the faces, the levels depend on which of several nearly tied arrangements is lowest. In 33 of our first 94 watered films with several forms, those within 0.1 eV of each other differed by over 0.5 eV in the vacuum's step, and by up to 1.9 eV, or 30% of an ionisation energy. One-shot gaps are wider than self-consistent ones by 10% in TiO2, 32% in CeO2, and within 5% of them in our other compounds that had both."}], "members": [{"member": "bare", "r²SCAN+rVV10": 4.12, "one-shot HSE06": 5.23, "HSE06": 5.13}, {"member": "1 × (H2O taken up) on each face", "r²SCAN+rVV10": 4.88, "one-shot HSE06": 6.08, "HSE06": 5.97}, {"member": "2 × (H2O taken up) on each face", "r²SCAN+rVV10": 5.29, "one-shot HSE06": 6.54, "HSE06": 6.43}], "agreement": {"margin": 0.05, "all methods": {"on_each_member's_sign": {"agree": 3, "disagree": 0}, "on_each_pair's_order": {"agree": 3, "disagree": 0}}, "one-shot HSE06 against r²SCAN+rVV10": {"on_each_member's_sign": {"agree": 3, "disagree": 0}, "on_each_pair's_order": {"agree": 3, "disagree": 0}, "mean_difference": 1.19, "mean_absolute_difference_as_percent_of_the_mean_size": 24.9, "mean_absolute_difference_in_changes_between_members_as_percent_of_their_mean_size": 12.0}, "HSE06 against r²SCAN+rVV10": {"on_each_member's_sign": {"agree": 3, "disagree": 0}, "on_each_pair's_order": {"agree": 3, "disagree": 0}, "mean_difference": 1.08, "mean_absolute_difference_as_percent_of_the_mean_size": 22.7, "mean_absolute_difference_in_changes_between_members_as_percent_of_their_mean_size": 11.1}}}, {"quantity": "the crystal's ionisation energy through the film's faces, as their mean, in eV", "methods_and_checks": [{"for": ["bare"], "about": "Single points, in VASP unless another code is named, on r²SCAN+rVV10 structures that the learned potential PET-MAD searched, at 0 K with static nuclei. One-shot HSE06 is HSE06's energy and levels on r²SCAN+rVV10's orbitals, without self-consistency. The crystals' ionisation energies in HSE06, one-shot or self-consistent, against 9 from photoemission on oxides and GaN: 7% off on average (our mark is 10%), and 3 are too large in size; the changes between them are 71% off (mark 50%), and 24 of 27 go the right way. This missed our marks. A search with twice the effort, from another seed, found a lower form, by over 0.02 J/m², in 0 of 40 bare films that keep their phase. The largest gain was 0.00 J/m², or 0% of their mean surface energy. The records give the forms so found, but a film with no such start may have missed as much. One-shot gaps are wider than self-consistent ones by 10% in TiO2, 32% in CeO2, and within 5% of them in our other compounds that had both."}, {"for": ["1 × (H2O taken up) on each face", "2 × (H2O taken up) on each face"], "about": "Single points, in VASP unless another code is named, on r²SCAN+rVV10 structures that the learned potential PET-MAD searched, at 0 K with static nuclei. One-shot HSE06 is HSE06's energy and levels on r²SCAN+rVV10's orbitals, without self-consistency. The crystals' ionisation energies in HSE06, one-shot or self-consistent, against 9 from photoemission on oxides and GaN: 7% off on average (our mark is 10%), and 3 are too large in size; the changes between them are 71% off (mark 50%), and 24 of 27 go the right way. This missed our marks. A search with twice the effort, from another seed, found a lower form, by over 0.02 J/m², in 3 of 34 films with an ending or moved ions that keep their phase. The largest gain was 0.09 J/m², or 8% of their mean surface energy. The records give the forms so found, but a film with no such start may have missed as much. With hydrogen on the faces, the levels depend on which of several nearly tied arrangements is lowest. In 33 of our first 94 watered films with several forms, those within 0.1 eV of each other differed by over 0.5 eV in the vacuum's step, and by up to 1.9 eV, or 30% of an ionisation energy. One-shot gaps are wider than self-consistent ones by 10% in TiO2, 32% in CeO2, and within 5% of them in our other compounds that had both."}], "members": [{"member": "bare", "r²SCAN+rVV10": 7.68, "one-shot HSE06": 8.43, "HSE06": 8.41}, {"member": "1 × (H2O taken up) on each face", "r²SCAN+rVV10": 6.75, "one-shot HSE06": 7.5, "HSE06": 7.52}, {"member": "2 × (H2O taken up) on each face", "r²SCAN+rVV10": 7.11, "one-shot HSE06": 7.86, "HSE06": 7.89}], "agreement": {"margin": 0.05, "all methods": {"on_each_member's_sign": {"agree": 3, "disagree": 0}, "on_each_pair's_order": {"agree": 3, "disagree": 0}}, "one-shot HSE06 against r²SCAN+rVV10": {"on_each_member's_sign": {"agree": 3, "disagree": 0}, "on_each_pair's_order": {"agree": 3, "disagree": 0}, "mean_difference": 0.75, "mean_absolute_difference_as_percent_of_the_mean_size": 10.4, "mean_absolute_difference_in_changes_between_members_as_percent_of_their_mean_size": 0.0}, "HSE06 against r²SCAN+rVV10": {"on_each_member's_sign": {"agree": 3, "disagree": 0}, "on_each_pair's_order": {"agree": 3, "disagree": 0}, "mean_difference": 0.76, "mean_absolute_difference_as_percent_of_the_mean_size": 10.6, "mean_absolute_difference_in_changes_between_members_as_percent_of_their_mean_size": 5.4}}}, {"quantity": "the mean surface stress, in N/m", "methods_and_checks": [{"for": ["bare"], "about": "Single points, in VASP unless another code is named, on r²SCAN+rVV10 structures that the learned potential PET-MAD searched, at 0 K with static nuclei. One-shot HSE06 is HSE06's energy and levels on r²SCAN+rVV10's orbitals, without self-consistency. It hasn't been checked against measurements. A search with twice the effort, from another seed, found a lower form, by over 0.02 J/m², in 0 of 40 bare films that keep their phase. The largest gain was 0.00 J/m², or 0% of their mean surface energy. The records give the forms so found, but a film with no such start may have missed as much."}, {"for": ["1 × (H2O taken up) on each face", "2 × (H2O taken up) on each face"], "about": "Single points, in VASP unless another code is named, on r²SCAN+rVV10 structures that the learned potential PET-MAD searched, at 0 K with static nuclei. One-shot HSE06 is HSE06's energy and levels on r²SCAN+rVV10's orbitals, without self-consistency. It hasn't been checked against measurements. A search with twice the effort, from another seed, found a lower form, by over 0.02 J/m², in 3 of 34 films with an ending or moved ions that keep their phase. The largest gain was 0.09 J/m², or 8% of their mean surface energy. The records give the forms so found, but a film with no such start may have missed as much."}], "members": [{"member": "bare", "r²SCAN+rVV10": -0.01}, {"member": "1 × (H2O taken up) on each face", "r²SCAN+rVV10": 0.11}, {"member": "2 × (H2O taken up) on each face", "r²SCAN+rVV10": -0.03}]}, {"quantity": "the mean surface energy of its two faces, against free H2O at 0 K, in J/m²", "methods_and_checks": ["Single points, in VASP unless another code is named, on r²SCAN+rVV10 structures that the learned potential PET-MAD searched, at 0 K with static nuclei. One-shot HSE06 is HSE06's energy and levels on r²SCAN+rVV10's orbitals, without self-consistency. r²SCAN+rVV10's adsorption energies of water, with no vibrations, against 10 heats measured on oxides' powders: 39% off on average (our mark is 25%), and 10 are too large in size; the changes between them are 59% off (mark 50%), and 26 of 33 go the right way. This missed our marks. r²SCAN+rVV10's adsorption energies of water and ammonia, with no vibrations, against 6 from thermal desorption off single faces of TiO2 and MgO: 24% off on average (our mark is 25%), and 5 are too large in size; the changes between them are 40% off (mark 50%), and 6 of 6 go the right way. This met our marks. r²SCAN+rVV10's surface energies with water, against 7 measured on powders: 62% off on average (our mark is 25%), and 0 are too large in size; the changes between them are 92% off (mark 50%), and 13 of 17 go the right way. This missed our marks. A search with twice the effort, from another seed, found a lower form, by over 0.02 J/m², in 3 of 34 films with an ending or moved ions that keep their phase. The largest gain was 0.09 J/m², or 8% of their mean surface energy. The records give the forms so found, but a film with no such start may have missed as much."], "members": [{"member": "1 × (H2O taken up) on each face", "r²SCAN+rVV10": 0.899, "r²SCAN": 0.753, "PBEsol": 0.664, "LDA": 0.651, "one-shot HSE06": 0.708, "HSE06": 0.703}, {"member": "2 × (H2O taken up) on each face", "r²SCAN+rVV10": -0.212, "r²SCAN": -0.248, "PBEsol": -0.318, "LDA": -0.612, "one-shot HSE06": -0.143, "HSE06": -0.148}], "agreement": {"margin": 0.02, "all methods": {"on_each_member's_sign": {"agree": 2, "disagree": 0}, "on_each_pair's_order": {"agree": 1, "disagree": 0}}, "r²SCAN against r²SCAN+rVV10": {"on_each_member's_sign": {"agree": 2, "disagree": 0}, "on_each_pair's_order": {"agree": 1, "disagree": 0}, "mean_difference": -0.091, "mean_absolute_difference_as_percent_of_the_mean_size": 16.4, "mean_absolute_difference_in_changes_between_members_as_percent_of_their_mean_size": 9.9}, "PBEsol against r²SCAN+rVV10": {"on_each_member's_sign": {"agree": 2, "disagree": 0}, "on_each_pair's_order": {"agree": 1, "disagree": 0}, "mean_difference": -0.17, "mean_absolute_difference_as_percent_of_the_mean_size": 30.7, "mean_absolute_difference_in_changes_between_members_as_percent_of_their_mean_size": 11.6}, "LDA against r²SCAN+rVV10": {"on_each_member's_sign": {"agree": 2, "disagree": 0}, "on_each_pair's_order": {"agree": 1, "disagree": 0}, "mean_difference": -0.324, "mean_absolute_difference_as_percent_of_the_mean_size": 58.3, "mean_absolute_difference_in_changes_between_members_as_percent_of_their_mean_size": 13.7}, "one-shot HSE06 against r²SCAN+rVV10": {"on_each_member's_sign": {"agree": 2, "disagree": 0}, "on_each_pair's_order": {"agree": 1, "disagree": 0}, "mean_difference": -0.061, "mean_absolute_difference_as_percent_of_the_mean_size": 23.4, "mean_absolute_difference_in_changes_between_members_as_percent_of_their_mean_size": 23.4}, "HSE06 against r²SCAN+rVV10": {"on_each_member's_sign": {"agree": 2, "disagree": 0}, "on_each_pair's_order": {"agree": 1, "disagree": 0}, "mean_difference": -0.066, "mean_absolute_difference_as_percent_of_the_mean_size": 23.4, "mean_absolute_difference_in_changes_between_members_as_percent_of_their_mean_size": 23.4}}}, {"quantity": "the film's energy over the compound's usual crystal, against free H2O at 0 K, in meV per cation", "methods_and_checks": ["Single points, in VASP unless another code is named, on r²SCAN+rVV10 structures that the learned potential PET-MAD searched, at 0 K with static nuclei. One-shot HSE06 is HSE06's energy and levels on r²SCAN+rVV10's orbitals, without self-consistency. r²SCAN+rVV10's adsorption energies of water, with no vibrations, against 10 heats measured on oxides' powders: 39% off on average (our mark is 25%), and 10 are too large in size; the changes between them are 59% off (mark 50%), and 26 of 33 go the right way. This missed our marks. r²SCAN+rVV10's adsorption energies of water and ammonia, with no vibrations, against 6 from thermal desorption off single faces of TiO2 and MgO: 24% off on average (our mark is 25%), and 5 are too large in size; the changes between them are 40% off (mark 50%), and 6 of 6 go the right way. This met our marks. r²SCAN+rVV10's surface energies with water, against 7 measured on powders: 62% off on average (our mark is 25%), and 0 are too large in size; the changes between them are 92% off (mark 50%), and 13 of 17 go the right way. This missed our marks. A search with twice the effort, from another seed, found a lower form, by over 0.02 J/m², in 3 of 34 films with an ending or moved ions that keep their phase. The largest gain was 0.09 J/m², or 8% of their mean surface energy. The records give the forms so found, but a film with no such start may have missed as much."], "members": [{"member": "1 × (H2O taken up) on each face", "r²SCAN+rVV10": 381.9, "r²SCAN": 311.7, "PBEsol": 326.3, "LDA": 374.3, "one-shot HSE06": 271.4, "HSE06": 270.0}, {"member": "2 × (H2O taken up) on each face", "r²SCAN+rVV10": 58.6, "r²SCAN": 20.6, "PBEsol": 40.6, "LDA": 6.7, "one-shot HSE06": 23.9, "HSE06": 22.4}], "agreement": {"margin": 3.0, "all methods": {"on_each_member's_sign": {"agree": 2, "disagree": 0}, "on_each_pair's_order": {"agree": 1, "disagree": 0}}, "r²SCAN against r²SCAN+rVV10": {"on_each_member's_sign": {"agree": 2, "disagree": 0}, "on_each_pair's_order": {"agree": 1, "disagree": 0}, "mean_difference": -54.1, "mean_absolute_difference_as_percent_of_the_mean_size": 24.6, "mean_absolute_difference_in_changes_between_members_as_percent_of_their_mean_size": 10.0}, "PBEsol against r²SCAN+rVV10": {"on_each_member's_sign": {"agree": 2, "disagree": 0}, "on_each_pair's_order": {"agree": 1, "disagree": 0}, "mean_difference": -36.8, "mean_absolute_difference_as_percent_of_the_mean_size": 16.7, "mean_absolute_difference_in_changes_between_members_as_percent_of_their_mean_size": 11.6}, "LDA against r²SCAN+rVV10": {"on_each_member's_sign": {"agree": 2, "disagree": 0}, "on_each_pair's_order": {"agree": 1, "disagree": 0}, "mean_difference": -29.7, "mean_absolute_difference_as_percent_of_the_mean_size": 13.5, "mean_absolute_difference_in_changes_between_members_as_percent_of_their_mean_size": 13.7}, "one-shot HSE06 against r²SCAN+rVV10": {"on_each_member's_sign": {"agree": 2, "disagree": 0}, "on_each_pair's_order": {"agree": 1, "disagree": 0}, "mean_difference": -72.6, "mean_absolute_difference_as_percent_of_the_mean_size": 33.0, "mean_absolute_difference_in_changes_between_members_as_percent_of_their_mean_size": 23.4}, "HSE06 against r²SCAN+rVV10": {"on_each_member's_sign": {"agree": 2, "disagree": 0}, "on_each_pair's_order": {"agree": 1, "disagree": 0}, "mean_difference": -74.0, "mean_absolute_difference_as_percent_of_the_mean_size": 33.6, "mean_absolute_difference_in_changes_between_members_as_percent_of_their_mean_size": 23.4}}}, {"quantity": "the energy of the change from the bare film, against free H2O at 0 K, in eV for each (H2O taken up)", "methods_and_checks": ["Single points, in VASP unless another code is named, on r²SCAN+rVV10 structures that the learned potential PET-MAD searched, at 0 K with static nuclei. One-shot HSE06 is HSE06's energy and levels on r²SCAN+rVV10's orbitals, without self-consistency. r²SCAN+rVV10's adsorption energies of water, with no vibrations, against 10 heats measured on oxides' powders: 39% off on average (our mark is 25%), and 10 are too large in size; the changes between them are 59% off (mark 50%), and 26 of 33 go the right way. This missed our marks. r²SCAN+rVV10's adsorption energies of water and ammonia, with no vibrations, against 6 from thermal desorption off single faces of TiO2 and MgO: 24% off on average (our mark is 25%), and 5 are too large in size; the changes between them are 40% off (mark 50%), and 6 of 6 go the right way. This met our marks. r²SCAN+rVV10's surface energies with water, against 7 measured on powders: 62% off on average (our mark is 25%), and 0 are too large in size; the changes between them are 92% off (mark 50%), and 13 of 17 go the right way. This missed our marks. A search with twice the effort, from another seed, found a lower form, by over 0.02 J/m², in 3 of 34 films with an ending or moved ions that keep their phase. The largest gain was 0.09 J/m², or 8% of their mean surface energy. The records give the forms so found, but a film with no such start may have missed as much."], "members": [{"member": "1 × (H2O taken up) on each face", "r²SCAN+rVV10": -1.957, "r²SCAN": -1.821, "PBEsol": -1.751, "LDA": -2.125, "one-shot HSE06": -1.646, "HSE06": -1.646}, {"member": "2 × (H2O taken up) on each face", "r²SCAN+rVV10": -1.949, "r²SCAN": -1.784, "PBEsol": -1.732, "LDA": -2.165, "one-shot HSE06": -1.565, "HSE06": -1.566}], "agreement": {"margin": 0.03, "all methods": {"on_each_member's_sign": {"agree": 2, "disagree": 0}, "on_each_pair's_order": {"agree": 0, "disagree": 1}}, "r²SCAN against r²SCAN+rVV10": {"on_each_member's_sign": {"agree": 2, "disagree": 0}, "on_each_pair's_order": {"agree": 0, "disagree": 0, "too_close_to_tell": 1}, "mean_difference": 0.151, "mean_absolute_difference_as_percent_of_the_mean_size": 7.7, "mean_absolute_difference_in_changes_between_members_as_percent_of_their_mean_size": null}, "PBEsol against r²SCAN+rVV10": {"on_each_member's_sign": {"agree": 2, "disagree": 0}, "on_each_pair's_order": {"agree": 0, "disagree": 0, "too_close_to_tell": 1}, "mean_difference": 0.212, "mean_absolute_difference_as_percent_of_the_mean_size": 10.8, "mean_absolute_difference_in_changes_between_members_as_percent_of_their_mean_size": null}, "LDA against r²SCAN+rVV10": {"on_each_member's_sign": {"agree": 2, "disagree": 0}, "on_each_pair's_order": {"agree": 0, "disagree": 0, "too_close_to_tell": 1}, "mean_difference": -0.192, "mean_absolute_difference_as_percent_of_the_mean_size": 9.8, "mean_absolute_difference_in_changes_between_members_as_percent_of_their_mean_size": null}, "one-shot HSE06 against r²SCAN+rVV10": {"on_each_member's_sign": {"agree": 2, "disagree": 0}, "on_each_pair's_order": {"agree": 0, "disagree": 0, "too_close_to_tell": 1}, "mean_difference": 0.348, "mean_absolute_difference_as_percent_of_the_mean_size": 17.8, "mean_absolute_difference_in_changes_between_members_as_percent_of_their_mean_size": null}, "HSE06 against r²SCAN+rVV10": {"on_each_member's_sign": {"agree": 2, "disagree": 0}, "on_each_pair's_order": {"agree": 0, "disagree": 0, "too_close_to_tell": 1}, "mean_difference": 0.347, "mean_absolute_difference_as_percent_of_the_mean_size": 17.8, "mean_absolute_difference_in_changes_between_members_as_percent_of_their_mean_size": null}}}]}